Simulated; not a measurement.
{"formula": "LaCu4P2", "space_group": "R-3m", "property": "Bader charges", "method": {"name": "r²SCAN, with Bader's analysis of the density", "program": "our DFT code", "known_error": "In our tests on over 100 crystals, our DFT code's and VASP's mean charges of an element differed by 0.01 e in the median, and by about 0.3 e at most, in perchlorates, where our DFT code's match a calculation with all the electrons."}, "notes": ["Sites are numbered by element in the order of the structure's list, and are given only where an element's atoms differ by 0.05 e or more.", "A Bader charge is not an oxidation state: in a salt it's usually smaller, and in an alloy it also counts how the atoms share the space.", "Our own script averages the atoms' charges, and gives any maximum of the density on a bond between two like atoms of a non-metal or metalloid to those atoms.", "Electrons between the atoms, as in an electride, count as an atom's unless the density has a maximum there."], "caution": "The crystal's structure or ground state is in some doubt; see the notes after the results.", "structure": {"cell": {"a": 4.026, "c": 22.869}, "sites": [["La", "3a", 0, 0, 0], ["Cu", "6c", 0, 0, 0.1476], ["Cu", "6c", 0, 0, 0.436], ["P", "6c", 0, 0, 0.2487]], "relaxed_in": "r²SCAN", "starting_structure": "a calculated one from the Alexandria database"}, "values": {"mean_charges_e": {"La": 1.52, "Cu": 0.13, "P": -1.02}, "charges_of_unlike_sites_e": {"Cu1": 0.19, "Cu2": 0.07}, "mean_basin_volumes_Å3": {"La": 21.2, "Cu": 12.0, "P": 18.9}}, "ground_state": {"method": "r²SCAN", "program": "our DFT code", "energy_above_hull_meV_per_atom": 25, "magnetic_order": "none"}, "notes_on_the_results": {"notes": ["The remaining notes are on the crystal's structure and ground state.", "The crystal lies 25 meV per atom above another structure of this formula, one from the Materials Project in space group Pnnm."]}, "run_times": {"this_property": ["Our DFT code, r²SCAN single point with Bader charges (7 atoms, 864 k-points): 18 s on 4 vCPUs (AMD EPYC)."]}}